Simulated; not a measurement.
{"formula": "Tl5Te3", "space_group": "I4/mcm", "property": "Bader charges", "method": {"name": "r²SCAN+rVV10, with Bader's analysis of the density", "program": "our DFT code", "known_error": "In our tests on over 100 crystals, our DFT code's and VASP's mean charges of an element differed by 0.01 e in the median, and by about 0.3 e at most, in perchlorates, where our DFT code's match a calculation with all the electrons."}, "notes": ["Sites are numbered by element in the order of the structure's list, and are given only where an element's atoms differ by 0.05 e or more.", "A Bader charge is not an oxidation state: in a salt it's usually smaller, and in an alloy it also counts how the atoms share the space.", "Our own script averages the atoms' charges, and gives any maximum of the density on a bond between two like atoms of a non-metal or metalloid to those atoms.", "Electrons between the atoms, as in an electride, count as an atom's unless the density has a maximum there.", "The values leave out spin–orbit coupling."], "structure": {"cell": {"a": 8.961, "c": 12.635}, "sites": [["Tl", "4c", 0, 0, 0], ["Tl", "16l", 0.1477, 0.6477, 0.159], ["Te", "4a", 0, 0, 0.25], ["Te", "8h", 0.3414, 0.8414, 0]], "relaxed_in": "r²SCAN+rVV10", "starting_structure": "a measured one from the Crystallography Open Database"}, "values": {"mean_charges_e": {"Tl": 0.39, "Te": -0.66}, "charges_of_unlike_sites_e": {"Te1": -0.62, "Te2": -0.67}, "mean_basin_volumes_Å3": {"Tl": 28.3, "Te": 37.5}}, "ground_state": {"method": "r²SCAN+rVV10", "program": "our DFT code", "energy_above_hull_meV_per_atom": 0, "magnetic_order": "none"}, "run_times": {"this_property": ["Our DFT code, r²SCAN+rVV10 single point with Bader charges (16 atoms, 200 k-points): 70 s on 16 vCPUs (AMD EPYC)."]}}